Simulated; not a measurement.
{"formula": "K2ZrO3", "space_group": "Pnma", "property": "band gap under pressure", "method": {"name": "r²SCAN, from cells of slightly less and more volume with the shape and atoms relaxed, at 0 K", "program": "dft", "known_error": "In our tests of r²SCAN on nine mostly stiff crystals without moments, the gap's dE/d ln V was on average 1.0 eV from the measured one and its dE/dP 7 meV per GPa, though a soft crystal's error per GPa can be many times that."}, "notes": ["The remaining notes are on the crystal's structure and ground state.", "The gap in r²SCAN is typically 20 to 30% too narrow, by our tests."], "structure": {"cell": {"a": 5.882, "b": 10.449, "c": 6.955}, "sites": [["K", "8d", 0.2337, 0.0857, 0.1135], ["Zr", "4c", 0.2774, 0.25, 0.6585], ["O", "4c", 0.3419, 0.25, 0.3899], ["O", "8d", 0.0149, 0.1214, 0.7293]], "relaxed_in": "r²SCAN", "starting_structure": "a measured one from the Crystallography Open Database"}, "values": {"gap_slope_with_pressure_meV_per_GPa": 101, "gap_slope_with_log_volume_eV": -4.93, "least_direct_gap_slope_with_log_volume_eV": -4.93, "hydrostatic_bulk_modulus_GPa": 48.7}, "ground_state": {"method": "r²SCAN", "program": "dft", "energy_above_hull_meV_per_atom": 0, "band_gap_eV": 4.38, "magnetic_order": "none"}, "notes_on_the_results": {"notes": ["With 2% less and more volume (steps of 0.02 in ln V), and the shape and atoms relaxed, the pressure changes by +1.02 and −0.93 GPa, which is a bulk modulus of 48.7 GPa. Each 1% of volume changes a by 0.19%, b by 0.33% and c by 0.48%.", "The r²SCAN gap changes by +99 meV when squeezed and by −98 meV when stretched, so dE/d ln V is −4.93 eV and dE/dP is 101.1 meV per GPa.", "The gap stays direct, so the least direct gap has nearly the same slope."]}, "run_times": {"this_property": ["r²SCAN relaxation in a fixed cell, 6 runs (24 atoms, 90 k-points): from 13 s (3 steps) to 24 s (5 steps) on 16 vCPUs (AMD EPYC), summing to 1.8 min.", "r²SCAN single point with band energies, 3 runs (24 atoms, 24 k-points, bands at 28 k-points): 8 to 12 s each on 16 vCPUs (AMD EPYC), summing to 29 s.", "Together these used 37 vCPU-minutes."]}}